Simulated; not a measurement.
{"formula": "La2FeC", "space_group": "Immm", "property": "relaxed structure and formation energy", "method": {"name": "r²SCAN+rVV10", "program": "dft", "known_error": "On layered crystals in our tests, it missed measured formation enthalpies by 0.08 eV per atom and volumes by 1.9% on average. Its competing phases and elements may have used one too. Put on one zero, their energies agreed within 0.13 meV per atom in nine of ten, but about one magnetic run in fifty ended in another state."}, "notes": ["A learned potential took the relaxation's first steps, and DFT finished it. No distortion of lower symmetry was looked for, except any that an order of spins or orbitals brings, so the crystal may be unstable against one.", "The hull is built from a list of measured and predicted phases of these elements, in the same method. Most of those were relaxed by a learned potential and then loosely by DFT, which in a few left the potential's cell as it was.", "In our tests the cohesive energies of 22 transition metals missed by 0.4 eV per atom on average, and a compound carries its elements' errors in proportion.", "The states at the Fermi level are averaged over about 0.1 eV.", "The formation energy is relative to double hcp La, ferromagnetic bcc Fe and graphite.", "Our list of phases has no other structure of this formula, so none was compared.", "r²SCAN puts the magnetic metals Cr, Fe and Co too low in energy beside many of their compounds, so one that has been made can seem unstable, most of all where that element is among its competing phases. In our tests, the formation energies of CoSb, Co₂P, Zr₂Co, HfCo₂, FeGe, FeSi and Cr₃Si lay about 0.1 to 0.2 eV per atom above measured ones, but those of Pt's alloys with Cr or Fe (CrPt₃, FePt, FePt₃ and Fe₃Pt) lay about as far below.", "r²SCAN+rVV10 can give a metal moments that are too large, or that the real one lacks, and can choose the wrong order."], "caution": "Some of these results are doubtful; see the notes after them.", "structure": {"cell": {"a": 3.753, "b": 3.704, "c": 14.625}, "sites": [["La", "4i", 0, 0, 0.3771], ["Fe", "2a", 0, 0, 0], ["C", "2b", 0, 0.5, 0.5]], "relaxed_in": "r²SCAN+rVV10", "before_relaxation": {"source": "a calculated one from the Alexandria database", "space_group": "Immm", "cell": {"a": 3.699, "b": 3.724, "c": 14.536}, "sites": [["La", "4i", 0, 0, 0.3789], ["Fe", "2a", 0, 0, 0], ["C", "2b", 0, 0.5, 0.5]]}}, "values": {"formation_energy_eV_per_atom": -0.141, "energy_above_hull_meV_per_atom": 24, "cohesive_energy_eV_per_atom": 5.41, "band_gap_eV": 0.0, "states_at_fermi_level_per_eV_per_atom": 0.56, "unenhanced_sommerfeld_coefficient_mJ_per_K2_per_mol_of_atoms": 1.32, "density_g_per_cm3": 5.65, "volume_Å3_per_atom": 25.41, "magnetic_order": "antiferromagnetic", "kind_of_order_is_decided_in_this_method": true, "net_moment_μB_per_formula_unit": 0.0, "dimensions_of_bonding": 2, "is_polar": false, "nearest_neighbours_Å": {"Fe–C": 1.88, "La–C": 2.58}, "neighbours": {"La": "2 C at 2.58 Å (92° apart), 4 Fe at 3.19 Å and 5 La (1 at 3.59, 2 at 3.70 and 2 at 3.75 Å)", "Fe": "2 C at 1.88 Å (180° apart) and 8 La at 3.19 Å", "C": "2 Fe at 1.88 Å (180° apart) and 4 La at 2.58 Å [CFe₂La₄ octahedron]"}, "shortest_distances_of_other_pairs_Å": {"Fe–Fe": 3.7}, "lowest_mixture_of_other_formulas": [{"formula": "La2C", "space_group": "R-3m", "share_of_atoms": 0.75, "formation_energy_eV_per_atom": -0.22, "structure_is_by_analogy": true}, {"formula": "Fe", "share_of_atoms": 0.25}], "energy_above_that_mixture_meV_per_atom": 24}, "notes_on_the_results": {"notes": ["The strongest bonds, judged by their lengths, form layers, and the shortest contact between those is La–La at 4.56 Å.", "The relaxed crystal is itself among the listed phases, one from Alexandria.", "In its magnetic order, a distortion strains the crystal by up to 0.5% and shifts atoms by up to 0.02 Å, which is averaged out in the structure that is given."]}, "run_times": {"relaxation_and_ground_state": ["The learned potential PET-OMat, first guess at the structure, which DFT may not use (4 atoms): 9 s on 4 vCPUs (AMD EPYC).", "r²SCAN+rVV10 single point, 8 runs (4 atoms): from 9 s (512 k-points, light settings) to 21 s (392 k-points, spin-polarised, light settings) on 4 vCPUs (AMD EPYC), summing to 2.3 min.", "r²SCAN+rVV10 single point, 9 runs (8 atoms, spin-polarised): from 11 s (288 k-points, light settings) to 34 s (540 k-points) on 16 vCPUs (AMD EPYC), summing to 2.2 min.", "r²SCAN+rVV10 relaxation, 3 runs (spin-polarised): from 28 s (4 atoms, 384 k-points, 11 steps) to 40 s (4 atoms, 2,352 k-points, 4 steps) on 16 vCPUs (AMD EPYC), summing to 1.8 min.", "r²SCAN+rVV10 single point with band energies (8 atoms, 540 k-points, bands at 282 k-points, spin-polarised): 35 s on 16 vCPUs (AMD EPYC).", "Together these used 83 vCPU-minutes."]}}